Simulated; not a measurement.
{"formula": "LiCa2NpSe4", "space_group": "P2/m", "property": "magnetic ground state among collinear orders", "method": {"name": "r²SCAN+rVV10", "program": "dft", "known_error": "On compounds of Ce, Yb and the actinides in our tests, it told rightly whether a magnet has a net moment or is an antiferromagnet in 29 of 41, and gave moments to 30 of 43 that have no magnetic order."}, "notes": ["The moments are spins alone, and a site's is that within a sphere whose radius is about 0.4 of its atom's shortest bond.", "The values with spin–orbit coupling rest on a further run, with no atom moved and the spins started along c. All the others leave it out. A small change in an actinide's spin doesn't show that the coupling matters little.", "A partly filled 5f shell has several states in r²SCAN, and a calculation can end in one that is up to 0.1 eV per atom above the lowest, with another gap and another ranking of the magnetic orders.", "The moments on neptunium are the spins alone, without the orbital moment, which opposes the spin and is usually as large or larger. The real moments on neptunium, and their order, may be quite different, or they may vanish.", "r²SCAN puts the filled 5f levels of neptunium too high and the empty ones too low, so the real gap may be much wider than r²SCAN's.", "The ground state's two gaps alone don't show whether spin–orbit coupling has inverted the bands.", "With spin–orbit coupling a gap in r²SCAN+rVV10 is usually too narrow, unless the bands are inverted, so it needn't be nearer the real one than the gap without."], "caution": "Some of these results are doubtful; see the notes after them.", "values": {"magnetic_order": "ferromagnetic", "kind_of_order_is_decided_in_this_method": false, "net_moment_μB_per_formula_unit": 4.0, "magnetisation_T": 0.23, "site_moments_μB": {"Np": 3.71}, "with_spin_orbit": {"sizes_of_spin_moments_μB": {"Np": 3.57}, "net_spin_moment_μB_per_formula_unit": 3.88}, "without_it_on_the_same_k_points": {"sizes_of_spin_moments_μB": {"Np": 3.72}, "net_spin_moment_μB_per_formula_unit": 4.0}, "list_of_orders": [{"order": "spins opposed in none of the Np–Np pairs at 4.17 Å, half at 7.12 Å and none at 7.18 Å", "energy_meV_per_magnetic_atom": -3.6}, {"order": "spins opposed in none of the Np–Np pairs at 4.17 Å, half at 7.12 Å and half at 7.18 Å", "energy_meV_per_magnetic_atom": -2.4}, {"order": "spins opposed in none of the Np–Np pairs at 4.17 Å, all at 7.12 Å and all at 7.18 Å", "energy_meV_per_magnetic_atom": -1.4}, {"order": "spins opposed in none of the Np–Np pairs at 4.17 Å, none at 7.12 Å and all at 7.18 Å", "energy_meV_per_magnetic_atom": -1.3}, {"order": "parallel spins", "energy_meV_per_magnetic_atom": 0}, {"order": "spins opposed in all of the Np–Np pairs at 4.17 Å, all at 7.12 Å and none at 7.18 Å", "energy_meV_per_magnetic_atom": 3.8}]}, "structure": {"cell": {"a": 7.115, "b": 4.174, "c": 7.182, "beta": 108.95}, "sites": [["Li", "1a", 0, 0, 0], ["Ca", "1f", 0, 0.5, 0.5], ["Ca", "1g", 0.5, 0, 0.5], ["Np", "1e", 0.5, 0.5, 0], ["Se", "2m", 0.2465, 0, 0.7541], ["Se", "2n", 0.2488, 0.5, 0.2471]], "relaxed_in": "r²SCAN+rVV10", "starting_structure": "a calculated one from the Alexandria database"}, "ground_state": {"method": "r²SCAN+rVV10", "program": "dft", "energy_above_hull_meV_per_atom": 25}, "notes_on_the_results": {"notes": ["By their coarse meshes of k-points, the list's energies can be several meV off.", "The magnetic order is undecided, since the lowest states are too close to rank with confidence. One of them has opposed spins and no net moment, and the values are for another.", "This is the lowest state found from 12 collinear starts. The list's distances and energies, per Np, are from rougher runs with fewer k-points, on the structure relaxed from parallel spins. With the full k-points, and relaxed only where that promised a gain, the best other state lies 0.2 meV per Np higher. The gap depends on the order: in r²SCAN+rVV10 and on the same k-points, another state, with opposed spins and no net moment, has a gap that is 0.16 eV wider. The list leaves out further states, from −1.1 up."]}}